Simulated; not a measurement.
{"formula": "Ag5Au6Zn", "space_group": "Cmmm", "property": "Mössbauer parameters", "of": {"nucleus": "197Au"}, "method": {"name": "r²SCAN", "program": "dft", "known_error": "Those of linear gold(I) were 11 to 38% too small, and those of square-planar gold(III) up to 1.9 mm/s off, most of all where the measured one is near zero."}, "notes": ["Spin–orbit coupling is left out, which can move the gradients at and beside Au. In our tests it moved some heavy elements' by next to nothing, and Bi's in Bi₂Se₃ by over half."], "structure": {"cell": {"a": 4.065, "b": 12.314, "c": 8.196}, "sites": [["Ag", "2a", 0, 0, 0], ["Ag", "4i", 0, 0.3337, 0], ["Ag", "4j", 0, 0.3343, 0.5], ["Au", "4l", 0, 0.5, 0.2593], ["Au", "8n", 0, 0.1649, 0.2531], ["Zn", "2d", 0, 0, 0.5]], "relaxed_in": "r²SCAN", "starting_structure": "a calculated one from the Alexandria database"}, "values": {"sites": {"Au1": {"isomer_shift_mm_per_s": null, "quadrupole_splitting_mm_per_s": 0.91, "Vzz_1e21_V_per_m2": 7.95, "asymmetry": 0.7, "Vzz_axis": "along c"}, "Au2": {"isomer_shift_mm_per_s": null, "quadrupole_splitting_mm_per_s": 0.68, "Vzz_1e21_V_per_m2": 6.26, "asymmetry": 0.34, "Vzz_axis": "at 32° to its shortest bond (to Zn)"}}}, "ground_state": {"method": "r²SCAN", "program": "dft", "energy_above_hull_meV_per_atom": 12, "magnetic_order": "none"}, "notes_on_the_results": {"notes": ["The parameters are for atoms at rest. Velocities are for the γ ray of 77.3 keV. The splitting has the sign of eQVzz, for the ground level's tabulated quadrupole moment Q of +547 mb (Stone, IAEA, INDC(NDS)-0833, 2021). A site's number counts its element's sites in the structure's order.", "At Au1 the isomer shift comes out as +0.92 mm/s.", "At Au2 the isomer shift comes out as +0.73 mm/s.", "By Löwdin's projections in the DFT code, Au1's d orbitals hold 9.79 electrons, and dxy + dx²−y² − (dxz + dyz)/2 − dz² is −0.01, with z along the axis of Vzz; Au2's d orbitals hold 9.79 electrons, and dxy + dx²−y² − (dxz + dyz)/2 − dz² is −0.01, with z along the axis of Vzz. These counts move charge from anions to cations, so they compare only between sites with like neighbours, and to about 0.03 electron. A positive imbalance makes Vzz more positive, but uneven p orbitals, which aren't counted, often outweigh it.", "The isomer shift is against a source in Pt, from the density at the nucleus by a straight line that is fitted to the measured shifts of 12 sites. It misses those by nearly a fifth of their range, so the shift isn't given as a value.", "The remaining notes are on the crystal's structure and ground state.", "The crystal's relaxation began in space group P2/m with 12 atoms in the primitive cell, and ended within 0.03 Å of the higher symmetry of space group Cmmm."]}, "run_times": {"this_property": ["r²SCAN single point with electric field gradients (12 atoms, 960 k-points): 2.3 min on 4 vCPUs (Intel Xeon).", "r²SCAN single point with electric field gradients on a coarser k-mesh as a check (12 atoms, 432 k-points): 71 s on 4 vCPUs (Intel Xeon).", "r²SCAN single point (12 atoms, 432 k-points): 48 s on 4 vCPUs (AMD EPYC).", "Together these used 17 vCPU-minutes."]}}